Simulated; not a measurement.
{"formula": "AlF3", "space_group": "R-3c", "property": "point defect", "of": {"defect": "Cl on F's site"}, "method": {"name": "HSE06 supercell at one k-point, with the atoms relaxed from where r²SCAN left them after a search in PBEsol, and corrected for its size, with r²SCAN's changes of energy in a larger supercell of 152 atoms", "program": "VASP 6.6.1, with our DFT code for the band gap and the permittivities, and pydefect 0.10.1 for the correction", "known_error": "This sort of defect wasn't checked systematically, but donors' levels deeper than 0.1 eV were 0.3 eV from measured ones on average, and anion vacancies' 0.5 eV; those tests had no larger supercell and no relaxation in the hybrid."}, "notes": ["Charges from +4 to −2 were calculated, in a supercell of 64 atoms whose images lie 9.8 Å apart. There, at one mean-value k-point, away from Γ, VASP relaxed 28 defect structures with PBEsol, and then, with r²SCAN, the best at each charge that the defect held. A relaxation stops, often at its first step in the second functional, once it is predicted to gain under 4 meV more in the first or 8 meV in the second, and that gain is counted. One that runs out of steps may have up to 50 meV left. The size correction (after Kumagai and Oba) uses a static permittivity of 4.7 to 4.9 by axis.", "An electron that might trap itself beside it wasn't sought. Only the nearest neighbours are listed, so longer bonds may be left out.", "The remaining notes are on the crystal's structure and ground state.", "The gap of a halide in r²SCAN is typically 25 to 35% too narrow, by our tests."], "caution": "Some of these results are doubtful; see the notes after them.", "values": {"host_band_gap_eV": 10.52, "stable_charges": [2, 1, 0], "further_charges_may_be_stable": true, "transition_levels": [{"charges": "+2/+1", "above_valence_band_eV": 1.01, "below_conduction_band_eV": 9.51}, {"charges": "+1/0", "above_valence_band_eV": 2.3, "below_conduction_band_eV": 8.22}], "capture_of_a_carrier": {"charge_before": 1, "captures": "electron", "zero_phonon_line_eV": 8.22, "relaxation_energy_eV": 1.78, "mean_phonon_energy_meV": 62, "huang_rhys_factor": 28.5, "classical_barrier_to_nonradiative_capture_eV": 5.82, "emission_peak_if_radiative_eV": 6.44, "emission_width_at_300_K_eV": 0.86}}, "structure": {"cell": {"a": 4.884, "c": 12.482}, "sites": [["Al", "6b", 0, 0, 0], ["F", "18e", 0.4136, 0, 0.25]], "relaxed_in": "r²SCAN", "starting_structure": "a measured one from the Crystallography Open Database"}, "ground_state": {"method": "r²SCAN", "program": "our DFT code", "energy_above_hull_meV_per_atom": 0, "magnetic_order": "none"}, "notes_on_the_results": {"notes": ["VASP then relaxed the perfect cell and five of the defect's structures in HSE06, on the same lattice. The perfect cell's atoms moved by up to 0.01 Å, which gained 0.01 eV, and the defect's structures were given the same moves beforehand. The valence-band top is the perfect cell's highest level, moved by r²SCAN's step from its k-point to the true top. The gap of 10.52 eV is HSE06's by our DFT code on r²SCAN's structure, plus the 0.01 eV by which relaxing widened it at the cell's k-point.", "With r²SCAN, VASP also relaxed the states that are stable or nearly so in a larger supercell, of 152 atoms whose images lie 12.5 Å apart, and corrected them likewise. That changed their energies by +0.07 eV at +2, −0.02 eV at +1 and −0.07 eV at 0. HSE06 wasn't run in that cell, and its energies at those charges are given the same changes.", "As the Fermi level rises through the gap, the defect's charge goes from +2 to +1, then 0. (+2/+1) lies 1.01 eV above the valence-band top and 9.51 eV below the conduction-band bottom. (+1/0) lies 2.30 eV above the valence-band top and 8.22 eV below the conduction-band bottom. No negative state was found to be stable in the gap.", "Counting from the valence-band top, the study from r²SCAN's energies, in HSE06's gap of 10.51 eV on r²SCAN's structure, has (+2/+1) at 0.83 eV; (+1/0) at 2.44 eV.", "At a charge of 0, it has 2 Al at 2.18 Å and 2 F at 2.63 Å, where F had 2 Al at 1.80 Å and 2 F at 2.55 Å, and lies 0.6 Å off the site. At a charge of +1, with one unpaired electron and 76% of the atoms' spin on one Cl, it has 2 Al at 2.35 Å and 6 F at 2.50 to 2.61 Å, where F had 2 Al at 1.80 Å and 4 F at 2.55 Å, and lies 0.7 Å off the site. At a charge of +2, it has 2 F at 1.90 Å, where F had 2 Al at 1.80 Å, and lies 1.2 Å off the site.", "At a charge of +4 the run of a structure that isn't among the stable ones in r²SCAN didn't finish soundly, and is left out.", "The defect's own relaxation in HSE06 gained 0.10 eV at +3, 0.03 eV at +2, 0.01 eV at +1 and 0.01 eV at 0.", "At a charge of +1 the defect can capture an electron from the conduction-band bottom, which frees 8.22 eV. The atoms then move, by 2.1 amu^½ Å in mass-weighted distance, and give 1.78 eV to phonons, so the emission peaks at 6.44 eV. Of that relaxation, 0.68 eV is the correction for the cell's size, mostly for the ions' polarisation beyond it. The motion and its forces are only those within the cell. By the forces that set off that motion, the phonons' mean energy is 62 meV, and so the Huang–Rhys factor is 29. That makes the band 0.79 eV wide at half its height in the cold, and 0.86 eV at 300 K. The two states' parabolas cross 5.8 eV up, which is the classical barrier to capture without light. Any error in HSE06's gap passes into these energies. Stiff modes rule the phonons' mean energy, so the Huang–Rhys factor is a lower bound. In our one test, HSE06 put the emission of C in GaN 0.6 eV too low.", "At a charge of +2 at least one starting structure didn't settle, or rearranged the whole cell, and is left out.", "In the study in r²SCAN, the last hole at a charge of +2 is bound hardly more deeply, if at all, than one that traps itself in the perfect crystal, which gains 1.62 eV with its self-interaction avoided. So it may belong or pass to the host, and that charge may not be stable. HSE06 often makes so wide a gap too narrow, by a few tenths of an eV or, in the widest, by over 2 eV, so levels may lie further from one edge or both than is given, and one just inside the true gap may be missed."]}, "run_times": {"this_property": ["Our DFT code, r²SCAN single point (8 atoms, 5×5×5 k-mesh): 4 s on 4 vCPUs (AMD EPYC).", "Our DFT code, HSE06 single point with band energies (8 atoms, 4×4×4 k-mesh, bands at 1 k-point): 8 s on 16 vCPUs (AMD EPYC).", "Our DFT code, r²SCAN single point with band energies (8 atoms, 6×6×6 k-mesh, bands at 4 k-points): 4 s on 4 vCPUs (AMD EPYC).", "Our DFT code, r²SCAN DFPT Γ-point phonons, permittivity and Born charges with their ground state (8 atoms, 5×5×5 k-mesh, 5×5×5 k-mesh for the density and further k-points of its own for the field's response): 8 s on 16 vCPUs (AMD EPYC).", "pydefect, finite-size charge corrections, 35 runs: 2 to 3 s each on 4 vCPUs, summing to 75 s.", "Its runs, timed or not, include those on the perfect crystal, and the semilocal search for the defect's structures."]}}